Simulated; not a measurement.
{"formula": "NiIr", "space_group": "P4/mmm", "property": "optical response and colour of a metal", "method": {"name": "r²SCAN", "program": "dft", "known_error": "In our tests on 21 metals, its reflectance near 633 nm missed the measured one by 4 percentage points in the median, but by 19 to 28 in copper, TiN and AuAl₂, and in an earlier test by 38 in VN."}, "notes": ["The spectrum is that of independent particles, without local fields or spin–orbit coupling. The free electrons' damping isn't calculated, but taken as 0.1 eV. The transitions between bands are smeared by 0.1 eV, and their lifetimes, which would smooth peaks and dips, are left out.", "A reflectance is a flat surface's at normal incidence, and the colour is that of its mirror reflection in daylight. They and ε are means over polarisations. The film is free-standing and has that mean ε, and the sunlight is AM1.5G. The sphere is far smaller than the wavelength, and a value for a range is a mean over photon energy.", "These are the figures of the magnetic order that is given, and can change much with that order. The plasma energy and colour can be far off if the moments are false.", "The lowest plasmon is taken as the first energy at which ε₁ rises through zero with an ε₂ under 2, or under 5 if that zero is sharp. The strongest peak of energy loss can lie far higher. Over 8 eV ε₁ often grazes zero, so the plasmon can be many eV wide, and another zero could have counted. Its energy hasn't been tested against measurement."], "caution": "The crystal's structure or ground state is in some doubt; see the notes after the results.", "structure": {"cell": {"a": 2.653, "c": 3.541}, "sites": [["Ni", "1a", 0, 0, 0], ["Ir", "1d", 0.5, 0.5, 0.5]], "relaxed_in": "r²SCAN", "starting_structure": "a calculated one from the Alexandria database"}, "values": {"unscreened_plasma_energy_of_free_electrons_eV": 6.08, "least_unscreened_plasma_energy_over_polarisations_eV": 4.85, "polarisation_of_plasmon_and_onset": "across c", "lowest_plasmon_eV": 23.5, "interband_onset_eV": null, "reflectance_percent": {"450 nm": 72, "550 nm": 76, "633 nm": 78, "650 nm": 78}, "permittivity_at_633_nm": {"ε1": -28, "ε2": 30}, "interband_ε2": {"0.5 eV": 227, "0.75 eV": 141, "1 eV": 93, "1.25 eV": 58, "1.5 eV": 41, "2 eV": 28, "3 eV": 15, "5 eV": 5.0}, "plasmonic_quality_−ε1/ε2_at_633_nm": 0.94, "colour_CIELAB": {"L*": 90, "a*": 1, "b*": 3, "C*": 3}, "sunlight_absorbed_by_an_opaque_piece_percent": 21, "daylight_through_a_10_nm_film_percent": 13, "width_of_hyperbolic_range_eV": 0.0, "absorption_of_a_small_sphere_in_water_um2_per_um3": {"400 to 700 nm": 8.8, "700 to 1350 nm": 1.7}, "mean_interband_ε2_from_800_to_2500_nm": 104}, "ground_state": {"method": "r²SCAN", "program": "dft", "energy_above_hull_meV_per_atom": 71, "magnetic_order": "antiferromagnetic"}, "notes_on_the_results": {"notes": ["The free electrons' plasma energy is 6.08 eV (6.6 across c and 4.9 along c). The plasmon is given for light polarised across c, where the crystal conducts best. That polarisation's ε₁ first rises through zero at 6.57 eV, but with an ε₂ of 3.5 that is too damped to count as a plasmon. With such a loss a zero counts only if its width is under a fifth of its energy, and this one's width is 1.34 eV. The lowest zero that is sharp, or has little loss, is the plasmon at 23.50 eV.", "Up to 8 eV, the mean ε₂ of the transitions between bands has a local peak of 5.0 at 7.0 eV. For light polarised across c, the ε₂ of the transitions between bands is already over 1 at 0.3 eV, the lowest energy that is looked at, so no onset is given. A clear window, in which it stays under 1 just above the plasmon, is looked for only where the plasmon lies under 5 eV.", "At 633 nm, depending on the polarisation, it reflects 77% across c and 80% along c, a contrast of 3 points.", "The absorption of a small sphere of it in water has no strong, clear peak between 0.5 and 5 eV, but rises to 86 μm² per μm³ by 5 eV. The sphere's plasmon needs ε₁ near −3.5 and a small ε₂.", "From 6.58 eV to 6.86 eV, ε₁ is negative for one polarisation and positive for another, and that is the widest of several such stretches. But to count as hyperbolic it has to be larger in size than ε₂ in both, and no such range is 0.05 eV wide. Within that stretch it comes nearest at 6.72 eV, where ε is 0.59 + 4.5i across c and −1.2 + 3.0i along c.", "The remaining notes are on the crystal's structure and ground state.", "The crystal lies 71 meV per atom above another structure of this formula, one from Alexandria in space group I4_1/amd.", "DFT often gives a metal weak moments that the real one lacks, so this one's may not be real.", "Spin–orbit coupling takes the ground state's largest spin moment from 0.54 to 0.37 μB."]}, "run_times": {"this_property": ["r²SCAN single point with independent-particle optics (4 atoms, 4,500 k-points, 2,250-point k-mesh for the optics, 73 bands, k·p interpolation between the k-points, spin-polarised): 2.2 min on 4 vCPUs (AMD EPYC)."]}}